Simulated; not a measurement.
{"formula": "LaHfSn3", "space_group": "P6_3/mmc", "property": "orbital make-up of the electronic states", "method": {"name": "r²SCAN, with Löwdin's projections of the states", "program": "our DFT code", "known_error": "In our tests on 61 crystals, our DFT code and VASP agreed within 0.05 eV on a centre and 1 point on a share nine times in ten, but another choice of orbitals often changes a share by 10 to 60% of itself, and typically moves a centre by 0.1 eV, or by 0.3 for an early metal's d and 0.7 for a metal's p."}, "notes": ["Our DFT code projects the states on free atoms' orbitals, made orthogonal by Löwdin's method, and our own script averages over energy, so counts and shares are approximate.", "A shell's centre is the mean energy of the middle 80% of its filled states, over all its element's atoms, and its marks are the means around their 10% and 90% points. Its count includes its share of the bonds, so a formally empty shell has one too.", "Energies are from the Fermi level, and states are counted down to −12 eV, or −17 for La 5d, Hf 5d, Sn 5s and Sn 5p. A shell may have gaps between its marks, so its centre is a mean and needn't be a level. Weight in a distant band can pull a mark far out, and the centre too.", "Densities of states are of both spins, and are converged to about 5%, except beside narrow peaks and in dips. Those at the Fermi level are averaged over about 0.1 eV, so beside a steep edge they take in its tail.", "The rest of the states lies in shells that aren't named, such as most elements' outer s, or in no orbital, as between the atoms. Most metals' empty p shells aren't projected on, so their neighbours' counts and shares take in part of that weight.", "The d shell of La is wide enough to take in part of the neighbours' states, so its weight in the filled states and at the Fermi level can be too high.", "The f shell of La is empty in the free atom, so its count is mixed in from other states, and its weight in the filled states and at the Fermi level depends much on the projection.", "These states are calculated without spin–orbit coupling, which would split Hf 5d and Sn 5p."], "values": {"filled_shells": {"La 5d": {"electrons_per_atom": 2.0, "centre_eV": -2.58, "lower_mark_eV": -7.5, "upper_mark_eV": -0.8}, "La 4f": {"electrons_per_atom": 0.2, "centre_eV": -1.27, "lower_mark_eV": -4.1, "upper_mark_eV": -0.3}, "Hf 5d": {"electrons_per_atom": 3.3, "centre_eV": -2.2, "lower_mark_eV": -6.0, "upper_mark_eV": -0.6}, "Sn 5s": {"electrons_per_atom": 1.3, "centre_eV": -7.78, "lower_mark_eV": -9.9, "upper_mark_eV": -4.8}, "Sn 5p": {"electrons_per_atom": 2.7, "centre_eV": -2.78, "lower_mark_eV": -6.5, "upper_mark_eV": -1.0}}, "states_at_the_fermi_level_per_eV_per_atom": 0.25, "mean_states_per_eV_per_atom_in_ranges_from_the_fermi_level": {"−1.5 to 0 eV": 0.55, "−0.3 to 0 eV": 0.2, "0 to 0.3 eV": 0.33, "0 to 1.5 eV": 0.85}, "shares_at_the_fermi_level_percent": {"Hf 5d": 33, "Sn 5p": 32, "La 5d": 17, "La 4f": 8, "Sn 5s": 6, "the rest": 5}, "states_at_the_fermi_level_per_eV_per_atom_of_its_element": {"La 5d": 0.21, "La 4f": 0.095, "Hf 5d": 0.41, "Sn 5s": 0.023, "Sn 5p": 0.13}}, "structure": {"cell": {"a": 7.035, "c": 6.356}, "sites": [["La", "2c", "1/3", "2/3", 0.25], ["Hf", "2a", 0, 0, 0], ["Sn", "6h", 0.8037, 0.6074, 0.25]], "relaxed_in": "r²SCAN", "starting_structure": "a calculated one from the Alexandria database"}, "ground_state": {"method": "r²SCAN", "program": "our DFT code", "energy_above_hull_meV_per_atom": 33, "magnetic_order": "none"}, "notes_on_the_results": {"notes": ["Within 1.5 eV of the Fermi level the density of states, per eV and atom and averaged over about 0.1 eV, is highest (5.43) at the upper end of that range. Within 1.5 eV of the Fermi level it is lowest (0.17) at −0.25 eV."]}, "run_times": {"this_property": ["Our DFT code, r²SCAN single point with density of states (10 atoms, 6×6×6 k-mesh, 11×11×11 k-mesh for the density of states): 38 s on 16 vCPUs (Intel Xeon)."]}}